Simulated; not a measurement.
{"formula": "La2TeI2", "space_group": "R-3m", "property": "phonon spectrum", "method": {"name": "harmonic phonons by finite displacements in r²SCAN+rVV10", "program": "The DFT code for the forces and phonopy 4.13 for the interpolation, with our own scripts for the force constants and sums", "known_error": "In our tests on crystals that r²SCAN makes metals without moments, the entropy at 298 K was typically 2% from the measured one and at worst 13% too low (13 crystals), the highest optical frequency at Γ, without any longitudinal shift, typically 4% and at worst 14% (14), and the zone's boundary wasn't tested."}, "notes": ["The force constants are from frozen waves at 8 distinct wavevectors, on a superlattice that is at least 18 Å across. The softest waves were calculated again with more k-points.", "The electrons are smeared by 0.15 eV, which weakens any anomaly that comes from the Fermi surface.", "The sums over the modes are given whether or not the crystal survives to each temperature, and leave out anharmonicity, thermal expansion and the electrons' part.", "The k-points can move a metal's low modes far: in our tests a denser mesh raised one by half in one metal, and made a large imaginary one real in another.", "An instability that the Fermi surface causes between the calculated wavevectors could be missed, as could a weak one to a uniform strain.", "The Debye temperature is that of a Debye spectrum with the same mean frequency, and can lie far from the usual one, which rests on the sound waves.", "The dispersion's lines are in the reciprocal axes of the conventional cell, and run from Γ up to the wave that doubles the primitive cell. A point with * is interpolated, which is least sure for the lowest branches, and can make a real mode imaginary.", "Wavevectors q are in the reciprocal axes of the conventional cell.", "The values leave out spin–orbit coupling."], "caution": "Some of these results are doubtful; see the notes after them.", "structure": {"cell": {"a": 4.517, "c": 32.745}, "sites": [["La", "6c", 0, 0, 0.3876], ["Te", "3a", 0, 0, 0], ["I", "6c", 0, 0, 0.2172]], "relaxed_in": "r²SCAN+rVV10", "starting_structure": "a calculated one from the Materials Project"}, "values": {"has_imaginary_modes": false, "highest_frequency_cm-1": 167, "optical_frequencies_at_gamma_cm-1": [55, 55, 72, 83, 83, 106, 109, 109, 147, 164, 165, 165], "frequencies_at_zone_boundary_cm-1": {"q = (0, 0, 3/2)": [14, 14, 24, 51, 51, 63, 85, 85, 108, 108, 113, 138, 165, 165, 167], "q = (0, 1/2, 1)": [43, 46, 49, 51, 59, 67, 85, 88, 104, 106, 106, 117, 157, 158, 160], "q = (1/2, 0, 1/2)": [43, 45, 47, 49, 63, 69, 83, 91, 100, 105, 107, 119, 157, 158, 160]}, "dispersion_cm-1": {"(ζ, 0, 0)": {"ζ = 0": [0, 0, 0, 55, 55, 72, 83, 83, 106, 109, 109, 147, 164, 165, 165], "ζ = 3/8*": [39, 41, 45, 59, 63, 66, 86, 90, 99, 106, 110, 122, 156, 160, 160], "ζ = 3/4": [29, 30, 43, 57, 61, 65, 85, 88, 105, 107, 115, 127, 157, 163, 163], "ζ = 9/8*": [15, 16, 27, 55, 58, 65, 84, 91, 97, 108, 120, 136, 163, 164, 164], "ζ = 3/2": [43, 46, 49, 51, 59, 67, 85, 88, 104, 106, 106, 117, 157, 158, 160]}, "(ζ, ζ, 0)": {"ζ = 0": [0, 0, 0, 55, 55, 72, 83, 83, 106, 109, 109, 147, 164, 165, 165], "ζ = 1/6*": [28, 39, 43, 63, 63, 66, 87, 90, 93, 108, 119, 122, 157, 161, 163], "ζ = 1/4": [39, 44, 47, 59, 68, 70, 84, 89, 99, 100, 111, 120, 154, 157, 161], "ζ = 1/3*": [40, 41, 49, 58, 68, 70, 84, 94, 97, 98, 114, 114, 152, 159, 159], "ζ = 1/2": [43, 46, 49, 51, 59, 67, 85, 88, 104, 106, 106, 117, 157, 158, 160]}, "(0, 0, ζ)": {"ζ = 0": [0, 0, 0, 55, 55, 72, 83, 83, 106, 109, 109, 147, 164, 165, 165], "ζ = 3/8*": [5, 5, 8, 55, 55, 71, 84, 84, 107, 109, 109, 146, 165, 165, 165], "ζ = 3/4*": [9, 9, 16, 53, 53, 68, 84, 84, 108, 108, 110, 143, 165, 165, 166], "ζ = 9/8*": [13, 13, 22, 52, 52, 65, 85, 85, 108, 108, 112, 139, 165, 165, 167], "ζ = 3/2": [14, 14, 24, 51, 51, 63, 85, 85, 108, 108, 113, 138, 165, 165, 167]}}, "density_of_states": {"bin_width_cm-1": 10, "percent_of_modes": [0, 1, 2, 5, 11, 6, 14, 0, 10, 9, 9, 8, 3, 1, 0, 11, 9]}, "mean_frequency_cm-1": 93, "mean_frequency_by_element_cm-1": {"La": 96, "Te": 122, "I": 75}, "debye_temperature_of_the_mean_frequency_K": 178, "widest_gap_cm-1": 11, "branch_groups": [{"branches": 6, "range_cm-1": [0, 72], "kinetic_energy_percent": {"I": 54, "La": 36, "Te": 11}}, {"branches": 9, "range_cm-1": [83, 167], "kinetic_energy_percent": {"La": 43, "I": 31, "Te": 26}}], "zero_point_energy_meV_per_atom": 17.3, "vibrational_free_energy_meV_per_atom": {"50 K": 15, "100 K": 7, "200 K": -26, "298 K": -70, "600 K": -252, "1000 K": -552}, "vibrational_entropy_J_per_K_mol_atoms": {"50 K": 10.2, "100 K": 22.8, "200 K": 38.6, "298 K": 48.3, "600 K": 65.5, "1000 K": 78.2}, "isochoric_heat_capacity_J_per_K_mol_atoms": {"50 K": 14.5, "100 K": 21.1, "200 K": 23.9, "298 K": 24.4, "600 K": 24.8, "1000 K": 24.9}, "isochoric_specific_heat_at_298_K_J_per_g_K": 0.185, "mean_on_site_force_constant_N_per_m": {"La": 91, "Te": 130, "I": 48}, "rms_displacement_along_one_axis_at_298_K_Å": {"La": 0.127, "Te": 0.122, "I": 0.138}, "rms_displacement_along_one_axis_at_0_K_Å": {"La": 0.041, "Te": 0.04, "I": 0.046}, "rms_displacement_by_axis_at_298_K_Å": {"La": {"c": 0.125, "perpendicular to c": 0.129}, "Te": {"c": 0.13, "perpendicular to c": 0.118}, "I": {"c": 0.128, "perpendicular to c": 0.143}}}, "ground_state": {"method": "r²SCAN+rVV10", "program": "dft", "energy_above_hull_meV_per_atom": 0, "magnetic_order": "none"}, "notes_on_the_results": {"notes": ["The zone's boundary is listed only where a wave doubles the cell. The softest mode there has 44% of its kinetic energy on La, 35% on I and 21% on Te, and moves the atoms mostly perpendicular to c.", "It's calculated as a metal, without LO–TO splitting, so if the real crystal has a gap, the top of each band of modes may be too low."]}, "run_times": {"this_property": ["r²SCAN+rVV10 single point (5 atoms, 800 k-points): 24 s on 4 vCPUs (Intel Xeon).", "r²SCAN+rVV10 single point, 43 runs: from 25 s (5 atoms, 800 k-points) to 8.2 min (10 atoms, 1,568 k-points) on 16 vCPUs (Intel Xeon), summing to 2.1 h.", "phonopy, phonon spectrum and thermal properties from given force constants (5 atoms): 1 s on 4 vCPUs (AMD EPYC).", "phonopy, phonon density of states from given force constants (5 atoms): 1 s on 4 vCPUs (AMD EPYC).", "phonopy, phonon dispersion from given force constants (5 atoms): 1 s on 4 vCPUs (AMD EPYC).", "Together these used 34 vCPU-hours."]}}